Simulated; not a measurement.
{"formula": "MgSiAsP", "space_group": "I2_12_12_1", "property": "point defect", "of": {"defect": "As vacancy"}, "method": {"name": "r²SCAN supercell at one k-point, searched from several starting structures in PBEsol, corrected for its size, and set against HSE06's band edges", "program": "VASP 6.6.1, with our DFT code for the band edges and the permittivity, and pydefect 0.10.1 for the correction", "known_error": "Seven anion vacancies' levels were 0.6 eV from measured ones on average; formation energies were 0.5 eV off for Schottky and Frenkel pairs, nearly all in halides, and a like calculation of neutral oxygen vacancies was 0.8 eV off."}, "notes": ["Charges from +3 to −1 were calculated, in a supercell of 48 atoms whose images lie 10.6 Å apart. There, at one mean-value k-point, away from Γ, VASP relaxed 13 defect structures with PBEsol, and then, with r²SCAN, the best at each charge that the defect held. A relaxation stops, often at its first step in the second functional, once it is predicted to gain under 4 meV more in the first or 8 meV in the second, and that gain is counted. One that runs out of steps may have up to 50 meV left. The size correction (after Kumagai and Oba) uses a static permittivity of 10.3 to 10.7 by axis.", "The remaining notes are on the crystal's structure and ground state.", "The gap in r²SCAN is typically 20 to 30% too narrow, by our tests."], "caution": "Some of these results are doubtful; see the notes after them.", "values": {"host_band_gap_eV": 1.89, "stable_charges": [3, 2, 1, 0, -1], "transition_levels": [{"charges": "+3/+2", "above_valence_band_eV": 0.12, "below_conduction_band_eV": 1.77}, {"charges": "+2/+1", "above_valence_band_eV": 0.15, "below_conduction_band_eV": 1.74}, {"charges": "+1/0", "above_valence_band_eV": 0.88, "below_conduction_band_eV": 1.01}, {"charges": "0/-1", "above_valence_band_eV": 1.24, "below_conduction_band_eV": 0.65}], "formation_energy_with_fermi_level_at_valence_band_top_eV": {"+3": 1.64, "+2": 1.76, "+1": 1.91, "0": 2.79, "-1": 4.03}, "formation_energy_with_fermi_level_in_mid_gap_eV": 2.79, "growth_for_these_energies": {"favours_the_defect": "most", "chemical_potentials_from_elements_at_0_K_eV": {"As": -0.27}, "in_equilibrium_with": ["elemental Si", "solid MgSiAs₂ from the Materials Project", "solid Mg₃As₂ from the Materials Project"]}, "opposite_growth": {"chemical_potentials_from_elements_at_0_K_eV": {"As": -0.04}, "in_equilibrium_with": ["solid MgSiAs₂ from the Materials Project", "solid MgAs₄ from the Materials Project", "solid SiAs₂ from the Materials Project"], "adds_to_formation_energy_eV": 0.23}, "unpaired_electrons": {"+3": 0, "+2": 1, "+1": 0, "0": 1, "-1": 0}, "capture_of_a_carrier": {"charge_before": 1, "captures": "electron", "zero_phonon_line_eV": 1.01, "relaxation_energy_eV": 0.28, "mean_phonon_energy_meV": 32, "huang_rhys_factor": 8.7, "classical_barrier_to_nonradiative_capture_eV": 0.49, "emission_peak_if_radiative_eV": 0.74, "emission_width_at_300_K_eV": 0.3}}, "structure": {"cell": {"a": 5.78, "b": 5.853, "c": 10.44}, "sites": [["Mg", "4c", 0, 0.25, 0.1172], ["Si", "4c", 0, 0.25, 0.621], ["As", "4a", 0.2838, 0, 0.25], ["P", "4b", 0.25, 0.5452, 0]], "relaxed_in": "r²SCAN", "starting_structure": "a calculated one, made by putting other elements into a structure from the Materials Project or the Crystallography Open Database and relaxing it with the learned potential PET-OMat"}, "ground_state": {"method": "r²SCAN", "program": "our DFT code", "energy_above_hull_meV_per_atom": 5, "magnetic_order": "none"}, "notes_on_the_results": {"notes": ["Aligned by the mean electrostatic potential, HSE06's valence-band top lies 0.27 eV below r²SCAN's, and its conduction-band bottom 0.06 eV above r²SCAN's, whose gap is 1.56 eV with the supercell's settings. Unless it is said below, a deep level stays put while those edges move, so its depth changes by that edge's shift.", "At a charge of +3, its 2 nearest Si (at first 2.35 Å away) move about 0.55 Å outwards, and its 2 nearest Mg (at first 2.60 Å away) move about 0.25 Å outwards. At a charge of +2, with one unpaired electron and 45% of the atoms' spin on one Si, its 2 nearest Si (at first 2.35 Å away) move by 0.1 to 0.5 Å outwards, and its 2 nearest Mg (at first 2.60 Å away) move about 0.1 Å outwards. At a charge of +1, its 2 nearest Si (at first 2.35 Å away) move about 0.05 Å inwards, and its 2 nearest Mg (at first 2.60 Å away) move about 0.1 Å inwards. At a charge of 0, with one unpaired electron and 48% of the atoms' spin on two Si, its 2 nearest Si (at first 2.35 Å away) move about 0.1 Å inwards, and its 2 nearest Mg (at first 2.60 Å away) move about 0.4 Å inwards. At a charge of −1, its 2 nearest Si (at first 2.35 Å away) move about 0.2 Å inwards, and its 2 nearest Mg (at first 2.60 Å away) move about 0.55 Å inwards.", "These energies put the crystal 5 meV per atom above its competing phases of other formulas, which is within the functional's error, so it is taken as level with them, which narrows the chemical potentials' range or fixes them.", "At a charge of +1 the defect can capture an electron from the conduction-band bottom, which frees 1.01 eV. The atoms then move, by 3.4 amu^½ Å in mass-weighted distance, and give 0.28 eV to phonons, so the emission peaks at 0.74 eV. Of that relaxation, 0.04 eV is the correction for the cell's size, mostly for the ions' polarisation beyond it. The motion and its forces are only those within the cell. By the forces that set off that motion, the phonons' mean energy is 32 meV, and so the Huang–Rhys factor is 8.7. That makes the band 0.22 eV wide at half its height in the cold, and 0.30 eV at 300 K. The two states' parabolas cross 0.49 eV up, which is the classical barrier to capture without light. Any error in HSE06's gap passes into these energies. Stiff modes rule the phonons' mean energy, so the Huang–Rhys factor is a lower bound. In our tests in GaN, this method's emission peaks were 0.15 to 0.9 eV too low.", "That near the valence-band top, and at so high a charge, (+3/+2) and (+2/+1) may not lie in the gap at all, given the error of the correction for the cell's size.", "The level (+3/+2) lies inside r²SCAN's own valence band, and would leave the gap if it moved with that edge to HSE06's. The level (+2/+1) lies inside r²SCAN's own valence band, and would leave the gap if it moved with that edge to HSE06's. The charge +2 is stable by only 0.02 eV, which is within this method's error, so it may not be stable at all."]}, "run_times": {"this_property": ["Our DFT code, r²SCAN single point (8 atoms, 72 k-points): 10 s on 4 vCPUs (AMD EPYC).", "Our DFT code, HSE06 single point with band energies (8 atoms, 4×4×4 k-mesh, bands at 3 k-points): 42 s on 16 vCPUs (AMD EPYC).", "Our DFT code, r²SCAN single point with band energies (8 atoms, 5×5×5 k-mesh, bands at 4 k-points): 11 s on 4 vCPUs (AMD EPYC).", "Our DFT code, r²SCAN DFPT Γ-point phonons, permittivity and Born charges with their ground state (8 atoms, 96 k-points, further k-points of its own for the field's response): 31 s on 16 vCPUs (AMD EPYC).", "pydefect, finite-size charge corrections, 15 runs: 2 s each on 4 vCPUs (Intel Xeon), summing to 30 s.", "Its runs, timed or not, include those on the perfect crystal, and any on an element, but not those behind its hull of competing phases."]}}